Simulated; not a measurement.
{"formula": "ZnAs2", "space_group": "P2_1/c", "property": "self-trapping of a carrier as a small polaron", "of": {"carrier": "electron"}, "method": {"name": "r²SCAN supercell at one k-point, searched from several distortions in PBEsol, with the carrier's self-interaction avoided by taking its energy from an orbital of the distorted, neutral cell and its forces from a run with a twentieth of it", "program": "VASP 6.6.1, with our DFT code for the permittivities", "known_error": "In 34 cases in oxides and halides, of which only three were free holes, it agreed with measurement on whether a carrier traps itself."}, "notes": ["A starting distortion around a single atom was calculated for Zn, and for no other element.", "Only a few of the crystal's bonds and sites were distorted, so a trap elsewhere isn't ruled out."], "values": {"trapping_energy_eV": 0.0}, "structure": {"cell": {"a": 9.274, "b": 7.69, "c": 8.015, "beta": 102.48}, "sites": [["Zn", "4e", 0.0817, 0.2493, 0.3946], ["Zn", "4e", 0.3888, 0.6002, 0.2232], ["As", "4e", 0.067, 0.7442, 0.8924], ["As", "4e", 0.2377, 0.5127, 0.4329], ["As", "4e", 0.2434, 0.5082, 0.9364], ["As", "4e", 0.3852, 0.5759, 0.7194]], "relaxed_in": "r²SCAN", "starting_structure": "a measured one from the Crystallography Open Database"}, "ground_state": {"method": "r²SCAN", "program": "our DFT code", "energy_above_hull_meV_per_atom": 0, "magnetic_order": "none"}, "notes_on_the_results": {"notes": ["The supercell has 48 atoms, and its images lie 10.9 Å apart. In that cell, at one mean-value k-point, away from Γ, VASP relaxed three starting distortions with PBEsol, in which none bound the electron, and then the likeliest of them with r²SCAN. In r²SCAN, at that k-point, the undistorted cell's lowest empty orbital is 81% on As and 19% on Zn, counting only what lies within spheres about the atoms, which would miss much of it if it is s-like.", "No self-trapped electron was found. From the likeliest starting structure it spread too far to count as localised in both functionals, even when the forces that it exerts on the atoms were artificially increased. So the trapping energy is given as 0. A large polaron, wider than the cell, isn't ruled out.", "The remaining notes are on the crystal's structure and ground state.", "At its size, the gap in r²SCAN is typically 20 to 40% too narrow, by our tests, and can be under half the real one."]}, "run_times": {"this_property": ["Our DFT code, r²SCAN single point (24 atoms, 3×3×3 k-mesh): 22 s on 4 vCPUs (AMD EPYC).", "Our DFT code, r²SCAN DFPT permittivity and Born charges with their ground state (24 atoms, 18 k-points): 9.9 min on 16 vCPUs (AMD EPYC).", "Our DFT code, r²SCAN DFPT Γ-point phonons with their ground state (24 atoms, 18 k-points): 60 min on 16 vCPUs (AMD EPYC)."]}}